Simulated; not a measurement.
{"series": "the O vacancy in a stack of Al₂SiO₅ on GaN(0001), by its depth at interface 1, the Ga face, (0001), of GaN under Al₂SiO₅", "what_changes": "its depth, and with it the local bonds and strain, and the potential of any built-in field, which in a glass is an accident of this small cell", "about": "These values are gathered from the members' own records, and the series may have further members that aren't given here. A pair of members is compared in the methods that have both. The methods disagree on it if two put it in opposite orders, each by more than any stated margin, and it's otherwise too close to tell if one is within that margin. Signs are counted likewise. A percentage is null where the mean size is within the margin. Agreement between methods doesn't show that they're right.", "quantities": [{"quantity": "the level +2/+1, in eV over the valence edge of GaN", "methods_and_checks": ["Plane-wave PAW DFT, with waves that fade out about a cutoff of 510 eV and end at 561, the one k-point (¼, ¼, ¼) and 0.01 eV of Gaussian smearing. The meta-GGA r²SCAN and the screened hybrid HSE06 each relaxed all the atoms, at a fixed lattice. Each cell is a periodic stack of 200 to 350 atoms or so, and a charge's images are corrected for in a model of layered dielectrics. Each charge has the lowest form that a search found near that site with the charge kept at the defect. Where a level lies outside the stack's gap, one of its charges is only metastable, and may lie several eV over a form that gives its carrier to the bands. A layer's band edges are calculated apart, in the same functional on a k-mesh, and lined up by the potential at its inner atoms. They are the bulk material's, and lack a thin layer's confinement, though a monolayer's are those of the lone sheet. A crystal's have r²SCAN's shift from spin–orbit coupling, which nothing else has, and a glass's lie in the tails of its bands. Against 10 measured levels of dangling bonds at Si and SiC under SiO₂, HSE06 was 0.58 eV off on average (28% of the gap). That failed our check, as it did no better between like cases than predicting no change. On Si its +1/0 levels were on average 0.31 eV too low (28%), and its 0/−1 levels 0.13 eV too high (12%). On SiC those of a C adatom over a second-layer C, which may not be the measured centre, were 2.01 eV too high (62%). On the hollow site, which was tried afterwards, its +1/0 level was 0.43 eV too low (13%), and its 0/−1 level 0.92 eV too high (28%). Against 46 measured levels of main-group defects in bulk crystals, placed in the middle of such stacks' channels, HSE06 gave a value for 43, and was 0.13 eV off on average (7% of the gap). That missed our marks, but beat predicting no change between like cases. Against 24 measured levels of transition metals placed likewise, HSE06 was 0.18 eV off on average (13% of the gap). That passed our check. Against 9 measured levels in insulators, which are less surely assigned, HSE06 gave a value for 7, and was 0.54 eV off on average (8% of the insulator's calculated gap), mostly too low. That missed our marks, but beat predicting no change between like cases. Against 36 measured valence offsets at insulators, HSE06 was 0.73 eV off on average (36% of their size), mostly too low. That missed our marks, but beat predicting no change between like cases. HSE06's isotropic hyperfine couplings were a median of 22% from 9 measured ones. That missed our marks, but beat predicting no change between like cases. No vacancy was annealed. An ionic glass can close up around an ionised one, so charge +2 may reach lower forms, which would raise its levels. In two bulk cells of amorphous IGZO, anneals gained 0.5 to 0.9 eV, though much of that may have been the glass's own ageing."], "members": [{"member": "0.8 Å into the amorphous Al₂SiO₅ from interface 1, the Ga face, (0001), of GaN under Al₂SiO₅ (at O160, which was bonded to two Al and one Ga)", "HSE06": 2.48, "HISS": 2.94, "TASK": 1.88, "r²SCAN": 1.81}, {"member": "2.6 Å into the amorphous Al₂SiO₅ from interface 1, the Ga face, (0001), of GaN under Al₂SiO₅ (at O228, which was bonded to two Si)", "note": "In HSE06 these two charges are never the lowest together. In r²SCAN charge 0 lies 0.37 eV lower, by its relaxation alone, once the defect has moved to a site nearby, which isn't counted here. In HSE06's charge +2 the stack has rebonded well beyond the defect, and an atom over 5 Å away has moved by over 1 Å. Its energy and levels include that rearrangement. A cell of twice the area moves HSE06's energy of charge +2 by -0.18 eV and +1 by -0.16 eV, so the values aren't converged to better than that.", "HSE06": 2.61, "HISS": 2.9, "TASK": 2.21, "r²SCAN": 1.96}, {"member": "3.0 Å into the amorphous Al₂SiO₅ from interface 1, the Ga face, (0001), of GaN under Al₂SiO₅ (at O201, which was bonded to one Al and one Si)", "note": "In HSE06 these two charges are never the lowest together. In HSE06 these atoms have left their sites in the clean stack, by up to 1.8 Å: in charge +2, Al189 and Si255. The energies and levels of such a charge include that rearrangement. In HSE06's charge +2 the atoms that have moved or rebonded reach nearly or right across the cell, so that form may need its own periodic images. ", "HSE06": 3.06, "HISS": 3.4, "TASK": 2.5, "r²SCAN": 2.39}, {"member": "3.3 Å into the amorphous Al₂SiO₅ from interface 1, the Ga face, (0001), of GaN under Al₂SiO₅ (at O267, which was bonded to two Al and one Si)", "note": "In HSE06 these two charges are never the lowest together. In HSE06 these atoms have left their sites in the clean stack, by up to 1.7 Å: in charge +2, Si255. The energies and levels of such a charge include that rearrangement. A cell of twice the area moves HSE06's energy of charge +2 by +0.19 eV, so the values aren't converged to better than that.", "HSE06": 4.44, "HISS": 4.98, "TASK": 4.33, "r²SCAN": 3.79}, {"member": "4.0 Å into the amorphous Al₂SiO₅ from interface 1, the Ga face, (0001), of GaN under Al₂SiO₅ (at O240, which was bonded to two Al and one Si)", "note": "In HSE06 these two charges are never the lowest together. In r²SCAN charge +2 lies 0.71 eV lower, by its relaxation alone, once the defect has moved to a site nearby, which isn't counted here. In r²SCAN charge +1 lies 0.65 eV lower, by its relaxation alone, once the defect has moved to a site nearby, which isn't counted here. In r²SCAN charge 0 lies 1.39 eV lower, by its relaxation alone, once the defect has moved to a site nearby, which isn't counted here. In HSE06 these atoms have left their sites in the clean stack, by up to 1.7 Å: in charge +2 and +1, Al189. The energies and levels of such a charge include that rearrangement. In charge +2 the atoms ended in different forms in HSE06 and r²SCAN, so part of their difference is one of structure.", "HSE06": 3.41, "HISS": 3.94, "TASK": 2.76, "r²SCAN": 2.73}, {"member": "5.0 Å into the amorphous Al₂SiO₅ from interface 1, the Ga face, (0001), of GaN under Al₂SiO₅ (at O248, which was bonded to two Al and one Si)", "note": "In HSE06 these two charges are never the lowest together. In HSE06's charge +2 the atoms that have moved or rebonded reach nearly or right across the cell, so that form may need its own periodic images. ", "HSE06": 3.36, "HISS": 3.92, "TASK": 3.01, "r²SCAN": 2.69}], "agreement": {"margin": 0.05, "HISS against HSE06": {"on_each_member's_sign": {"agree": 6, "disagree": 0}, "on_each_pair's_order": {"agree": 13, "disagree": 0, "too_close_to_tell": 2}, "mean_difference": 0.453, "mean_absolute_difference_as_percent_of_the_mean_size": 14.0, "mean_absolute_difference_in_changes_between_members_as_percent_of_their_mean_size": 16.2}, "TASK against HSE06": {"on_each_member's_sign": {"agree": 6, "disagree": 0}, "on_each_pair's_order": {"agree": 14, "disagree": 0, "too_close_to_tell": 1}, "mean_difference": -0.445, "mean_absolute_difference_as_percent_of_the_mean_size": 13.8, "mean_absolute_difference_in_changes_between_members_as_percent_of_their_mean_size": 28.9}, "r²SCAN against HSE06": {"on_each_member's_sign": {"agree": 6, "disagree": 0}, "on_each_pair's_order": {"agree": 14, "disagree": 0, "too_close_to_tell": 1}, "mean_difference": -0.665, "mean_absolute_difference_as_percent_of_the_mean_size": 20.6, "mean_absolute_difference_in_changes_between_members_as_percent_of_their_mean_size": 1.7}}}, {"quantity": "the level +1/0, in eV over the valence edge of GaN", "methods_and_checks": ["Plane-wave PAW DFT, with waves that fade out about a cutoff of 510 eV and end at 561, the one k-point (¼, ¼, ¼) and 0.01 eV of Gaussian smearing. The meta-GGA r²SCAN and the screened hybrid HSE06 each relaxed all the atoms, at a fixed lattice. Each cell is a periodic stack of 200 to 350 atoms or so, and a charge's images are corrected for in a model of layered dielectrics. Each charge has the lowest form that a search found near that site with the charge kept at the defect. Where a level lies outside the stack's gap, one of its charges is only metastable, and may lie several eV over a form that gives its carrier to the bands. A layer's band edges are calculated apart, in the same functional on a k-mesh, and lined up by the potential at its inner atoms. They are the bulk material's, and lack a thin layer's confinement, though a monolayer's are those of the lone sheet. A crystal's have r²SCAN's shift from spin–orbit coupling, which nothing else has, and a glass's lie in the tails of its bands. Against 10 measured levels of dangling bonds at Si and SiC under SiO₂, HSE06 was 0.58 eV off on average (28% of the gap). That failed our check, as it did no better between like cases than predicting no change. On Si its +1/0 levels were on average 0.31 eV too low (28%), and its 0/−1 levels 0.13 eV too high (12%). On SiC those of a C adatom over a second-layer C, which may not be the measured centre, were 2.01 eV too high (62%). On the hollow site, which was tried afterwards, its +1/0 level was 0.43 eV too low (13%), and its 0/−1 level 0.92 eV too high (28%). Against 46 measured levels of main-group defects in bulk crystals, placed in the middle of such stacks' channels, HSE06 gave a value for 43, and was 0.13 eV off on average (7% of the gap). That missed our marks, but beat predicting no change between like cases. Against 24 measured levels of transition metals placed likewise, HSE06 was 0.18 eV off on average (13% of the gap). That passed our check. Against 9 measured levels in insulators, which are less surely assigned, HSE06 gave a value for 7, and was 0.54 eV off on average (8% of the insulator's calculated gap), mostly too low. That missed our marks, but beat predicting no change between like cases. Against 36 measured valence offsets at insulators, HSE06 was 0.73 eV off on average (36% of their size), mostly too low. That missed our marks, but beat predicting no change between like cases. HSE06's isotropic hyperfine couplings were a median of 22% from 9 measured ones. That missed our marks, but beat predicting no change between like cases. No vacancy was annealed. An ionic glass can close up around an ionised one, so charge +2 may reach lower forms, which would raise its levels. In two bulk cells of amorphous IGZO, anneals gained 0.5 to 0.9 eV, though much of that may have been the glass's own ageing."], "members": [{"member": "0.8 Å into the amorphous Al₂SiO₅ from interface 1, the Ga face, (0001), of GaN under Al₂SiO₅ (at O160, which was bonded to two Al and one Ga)", "HSE06": 2.73, "HISS": 3.28, "TASK": 2.22, "r²SCAN": 2.19}, {"member": "2.6 Å into the amorphous Al₂SiO₅ from interface 1, the Ga face, (0001), of GaN under Al₂SiO₅ (at O228, which was bonded to two Si)", "note": "In HSE06 these two charges are never the lowest together. In r²SCAN charge 0 lies 0.37 eV lower, by its relaxation alone, once the defect has moved to a site nearby, which isn't counted here. In HSE06's charge +2 the stack has rebonded well beyond the defect, and an atom over 5 Å away has moved by over 1 Å. Its energy and levels include that rearrangement. A cell of twice the area moves HSE06's energy of charge +2 by -0.18 eV and +1 by -0.16 eV, so the values aren't converged to better than that.", "HSE06": 2.15, "HISS": 2.74, "TASK": 1.51, "r²SCAN": 1.61}, {"member": "3.0 Å into the amorphous Al₂SiO₅ from interface 1, the Ga face, (0001), of GaN under Al₂SiO₅ (at O201, which was bonded to one Al and one Si)", "note": "In HSE06 these two charges are never the lowest together. In HSE06 these atoms have left their sites in the clean stack, by up to 1.8 Å: in charge +2, Al189 and Si255. The energies and levels of such a charge include that rearrangement. In HSE06's charge +2 the atoms that have moved or rebonded reach nearly or right across the cell, so that form may need its own periodic images. ", "HSE06": 1.47, "HISS": 1.86, "TASK": 1.22, "r²SCAN": 1.03}, {"member": "3.3 Å into the amorphous Al₂SiO₅ from interface 1, the Ga face, (0001), of GaN under Al₂SiO₅ (at O267, which was bonded to two Al and one Si)", "note": "In HSE06 these two charges are never the lowest together. In HSE06 these atoms have left their sites in the clean stack, by up to 1.7 Å: in charge +2, Si255. The energies and levels of such a charge include that rearrangement. A cell of twice the area moves HSE06's energy of charge +2 by +0.19 eV, so the values aren't converged to better than that.", "HSE06": 1.72, "HISS": 2.15, "TASK": 1.37, "r²SCAN": 1.27}, {"member": "4.0 Å into the amorphous Al₂SiO₅ from interface 1, the Ga face, (0001), of GaN under Al₂SiO₅ (at O240, which was bonded to two Al and one Si)", "note": "In HSE06 these two charges are never the lowest together. In r²SCAN charge +2 lies 0.71 eV lower, by its relaxation alone, once the defect has moved to a site nearby, which isn't counted here. In r²SCAN charge +1 lies 0.65 eV lower, by its relaxation alone, once the defect has moved to a site nearby, which isn't counted here. In r²SCAN charge 0 lies 1.39 eV lower, by its relaxation alone, once the defect has moved to a site nearby, which isn't counted here. In HSE06 these atoms have left their sites in the clean stack, by up to 1.7 Å: in charge +2 and +1, Al189. The energies and levels of such a charge include that rearrangement. In charge +2 the atoms ended in different forms in HSE06 and r²SCAN, so part of their difference is one of structure.", "HSE06": 2.13, "HISS": 2.57, "TASK": 1.91, "r²SCAN": 1.6}, {"member": "5.0 Å into the amorphous Al₂SiO₅ from interface 1, the Ga face, (0001), of GaN under Al₂SiO₅ (at O248, which was bonded to two Al and one Si)", "note": "In HSE06 these two charges are never the lowest together. In HSE06's charge +2 the atoms that have moved or rebonded reach nearly or right across the cell, so that form may need its own periodic images. ", "HSE06": 1.98, "HISS": 2.45, "TASK": 1.63, "r²SCAN": 1.57}], "agreement": {"margin": 0.05, "HISS against HSE06": {"on_each_member's_sign": {"agree": 6, "disagree": 0}, "on_each_pair's_order": {"agree": 14, "disagree": 0, "too_close_to_tell": 1}, "mean_difference": 0.478, "mean_absolute_difference_as_percent_of_the_mean_size": 23.6, "mean_absolute_difference_in_changes_between_members_as_percent_of_their_mean_size": 18.0}, "TASK against HSE06": {"on_each_member's_sign": {"agree": 6, "disagree": 0}, "on_each_pair's_order": {"agree": 13, "disagree": 1, "too_close_to_tell": 1}, "mean_difference": -0.387, "mean_absolute_difference_as_percent_of_the_mean_size": 19.0, "mean_absolute_difference_in_changes_between_members_as_percent_of_their_mean_size": 37.2}, "r²SCAN against HSE06": {"on_each_member's_sign": {"agree": 6, "disagree": 0}, "on_each_pair's_order": {"agree": 12, "disagree": 0, "too_close_to_tell": 3}, "mean_difference": -0.485, "mean_absolute_difference_as_percent_of_the_mean_size": 23.9, "mean_absolute_difference_in_changes_between_members_as_percent_of_their_mean_size": 13.3}}}, {"quantity": "the formation energy of charge +2, in eV, with atoms exchanged with their elements and the Fermi level at the valence edge of GaN", "methods_and_checks": ["Plane-wave PAW DFT, with waves that fade out about a cutoff of 510 eV and end at 561, the one k-point (¼, ¼, ¼) and 0.01 eV of Gaussian smearing. The meta-GGA r²SCAN and the screened hybrid HSE06 each relaxed all the atoms, at a fixed lattice. Each cell is a periodic stack of 200 to 350 atoms or so, and a charge's images are corrected for in a model of layered dielectrics. Each charge has the lowest form that a search found near that site with the charge kept at the defect. Where a level lies outside the stack's gap, one of its charges is only metastable, and may lie several eV over a form that gives its carrier to the bands. A layer's band edges are calculated apart, in the same functional on a k-mesh, and lined up by the potential at its inner atoms. They are the bulk material's, and lack a thin layer's confinement, though a monolayer's are those of the lone sheet. A crystal's have r²SCAN's shift from spin–orbit coupling, which nothing else has, and a glass's lie in the tails of its bands. Against 10 measured levels of dangling bonds at Si and SiC under SiO₂, HSE06 was 0.58 eV off on average (28% of the gap). That failed our check, as it did no better between like cases than predicting no change. On Si its +1/0 levels were on average 0.31 eV too low (28%), and its 0/−1 levels 0.13 eV too high (12%). On SiC those of a C adatom over a second-layer C, which may not be the measured centre, were 2.01 eV too high (62%). On the hollow site, which was tried afterwards, its +1/0 level was 0.43 eV too low (13%), and its 0/−1 level 0.92 eV too high (28%). Against 46 measured levels of main-group defects in bulk crystals, placed in the middle of such stacks' channels, HSE06 gave a value for 43, and was 0.13 eV off on average (7% of the gap). That missed our marks, but beat predicting no change between like cases. Against 24 measured levels of transition metals placed likewise, HSE06 was 0.18 eV off on average (13% of the gap). That passed our check. Against 9 measured levels in insulators, which are less surely assigned, HSE06 gave a value for 7, and was 0.54 eV off on average (8% of the insulator's calculated gap), mostly too low. That missed our marks, but beat predicting no change between like cases. Against 36 measured valence offsets at insulators, HSE06 was 0.73 eV off on average (36% of their size), mostly too low. That missed our marks, but beat predicting no change between like cases. HSE06's isotropic hyperfine couplings were a median of 22% from 9 measured ones. That missed our marks, but beat predicting no change between like cases. No vacancy was annealed. An ionic glass can close up around an ionised one, so charge +2 may reach lower forms, which would raise its levels. In two bulk cells of amorphous IGZO, anneals gained 0.5 to 0.9 eV, though much of that may have been the glass's own ageing."], "members": [{"member": "0.8 Å into the amorphous Al₂SiO₅ from interface 1, the Ga face, (0001), of GaN under Al₂SiO₅ (at O160, which was bonded to two Al and one Ga)", "HSE06": -0.09, "HISS": -0.58, "r²SCAN": 1.28}, {"member": "2.6 Å into the amorphous Al₂SiO₅ from interface 1, the Ga face, (0001), of GaN under Al₂SiO₅ (at O228, which was bonded to two Si)", "note": "In r²SCAN charge 0 lies 0.37 eV lower, by its relaxation alone, once the defect has moved to a site nearby, which isn't counted here. In HSE06's charge +2 the stack has rebonded well beyond the defect, and an atom over 5 Å away has moved by over 1 Å. Its energy and levels include that rearrangement. A cell of twice the area moves HSE06's energy of charge +2 by -0.18 eV and +1 by -0.16 eV, so the values aren't converged to better than that.", "HSE06": 0.72, "HISS": 0.36, "r²SCAN": 2.07}, {"member": "3.0 Å into the amorphous Al₂SiO₅ from interface 1, the Ga face, (0001), of GaN under Al₂SiO₅ (at O201, which was bonded to one Al and one Si)", "note": "In HSE06 these atoms have left their sites in the clean stack, by up to 1.8 Å: in charge +2, Al189 and Si255. The energies and levels of such a charge include that rearrangement. In HSE06's charge +2 the atoms that have moved or rebonded reach nearly or right across the cell, so that form may need its own periodic images. ", "HSE06": 1.05, "HISS": 0.76, "r²SCAN": 2.37}, {"member": "3.3 Å into the amorphous Al₂SiO₅ from interface 1, the Ga face, (0001), of GaN under Al₂SiO₅ (at O267, which was bonded to two Al and one Si)", "note": "In HSE06 these atoms have left their sites in the clean stack, by up to 1.7 Å: in charge +2, Si255. The energies and levels of such a charge include that rearrangement. A cell of twice the area moves HSE06's energy of charge +2 by +0.19 eV, so the values aren't converged to better than that.", "HSE06": 0.04, "HISS": -0.45, "r²SCAN": 1.38}, {"member": "4.0 Å into the amorphous Al₂SiO₅ from interface 1, the Ga face, (0001), of GaN under Al₂SiO₅ (at O240, which was bonded to two Al and one Si)", "note": "In r²SCAN charge +2 lies 0.71 eV lower, by its relaxation alone, once the defect has moved to a site nearby, which isn't counted here. In r²SCAN charge +1 lies 0.65 eV lower, by its relaxation alone, once the defect has moved to a site nearby, which isn't counted here. In r²SCAN charge 0 lies 1.39 eV lower, by its relaxation alone, once the defect has moved to a site nearby, which isn't counted here. In HSE06 these atoms have left their sites in the clean stack, by up to 1.7 Å: in charge +2 and +1, Al189. The energies and levels of such a charge include that rearrangement. In charge +2 the atoms ended in different forms in HSE06 and r²SCAN, so part of their difference is one of structure.", "HSE06": 0.45, "HISS": -0.07, "r²SCAN": 1.86}, {"member": "5.0 Å into the amorphous Al₂SiO₅ from interface 1, the Ga face, (0001), of GaN under Al₂SiO₅ (at O248, which was bonded to two Al and one Si)", "note": "In HSE06's charge +2 the atoms that have moved or rebonded reach nearly or right across the cell, so that form may need its own periodic images. ", "HISS": -0.2, "r²SCAN": 1.65}]}, {"quantity": "the formation energy of charge +1, in eV, with atoms exchanged with their elements and the Fermi level at the valence edge of GaN", "methods_and_checks": ["Plane-wave PAW DFT, with waves that fade out about a cutoff of 510 eV and end at 561, the one k-point (¼, ¼, ¼) and 0.01 eV of Gaussian smearing. The meta-GGA r²SCAN and the screened hybrid HSE06 each relaxed all the atoms, at a fixed lattice. Each cell is a periodic stack of 200 to 350 atoms or so, and a charge's images are corrected for in a model of layered dielectrics. Each charge has the lowest form that a search found near that site with the charge kept at the defect. Where a level lies outside the stack's gap, one of its charges is only metastable, and may lie several eV over a form that gives its carrier to the bands. A layer's band edges are calculated apart, in the same functional on a k-mesh, and lined up by the potential at its inner atoms. They are the bulk material's, and lack a thin layer's confinement, though a monolayer's are those of the lone sheet. A crystal's have r²SCAN's shift from spin–orbit coupling, which nothing else has, and a glass's lie in the tails of its bands. Against 10 measured levels of dangling bonds at Si and SiC under SiO₂, HSE06 was 0.58 eV off on average (28% of the gap). That failed our check, as it did no better between like cases than predicting no change. On Si its +1/0 levels were on average 0.31 eV too low (28%), and its 0/−1 levels 0.13 eV too high (12%). On SiC those of a C adatom over a second-layer C, which may not be the measured centre, were 2.01 eV too high (62%). On the hollow site, which was tried afterwards, its +1/0 level was 0.43 eV too low (13%), and its 0/−1 level 0.92 eV too high (28%). Against 46 measured levels of main-group defects in bulk crystals, placed in the middle of such stacks' channels, HSE06 gave a value for 43, and was 0.13 eV off on average (7% of the gap). That missed our marks, but beat predicting no change between like cases. Against 24 measured levels of transition metals placed likewise, HSE06 was 0.18 eV off on average (13% of the gap). That passed our check. Against 9 measured levels in insulators, which are less surely assigned, HSE06 gave a value for 7, and was 0.54 eV off on average (8% of the insulator's calculated gap), mostly too low. That missed our marks, but beat predicting no change between like cases. Against 36 measured valence offsets at insulators, HSE06 was 0.73 eV off on average (36% of their size), mostly too low. That missed our marks, but beat predicting no change between like cases. HSE06's isotropic hyperfine couplings were a median of 22% from 9 measured ones. That missed our marks, but beat predicting no change between like cases. No vacancy was annealed. An ionic glass can close up around an ionised one, so charge +2 may reach lower forms, which would raise its levels. In two bulk cells of amorphous IGZO, anneals gained 0.5 to 0.9 eV, though much of that may have been the glass's own ageing."], "members": [{"member": "0.8 Å into the amorphous Al₂SiO₅ from interface 1, the Ga face, (0001), of GaN under Al₂SiO₅ (at O160, which was bonded to two Al and one Ga)", "HSE06": 2.39, "HISS": 2.36, "r²SCAN": 3.09}, {"member": "2.6 Å into the amorphous Al₂SiO₅ from interface 1, the Ga face, (0001), of GaN under Al₂SiO₅ (at O228, which was bonded to two Si)", "note": "In r²SCAN charge 0 lies 0.37 eV lower, by its relaxation alone, once the defect has moved to a site nearby, which isn't counted here. In HSE06's charge +2 the stack has rebonded well beyond the defect, and an atom over 5 Å away has moved by over 1 Å. Its energy and levels include that rearrangement. A cell of twice the area moves HSE06's energy of charge +2 by -0.18 eV and +1 by -0.16 eV, so the values aren't converged to better than that.", "HSE06": 3.34, "HISS": 3.25, "r²SCAN": 4.03}, {"member": "3.0 Å into the amorphous Al₂SiO₅ from interface 1, the Ga face, (0001), of GaN under Al₂SiO₅ (at O201, which was bonded to one Al and one Si)", "note": "In HSE06 these atoms have left their sites in the clean stack, by up to 1.8 Å: in charge +2, Al189 and Si255. The energies and levels of such a charge include that rearrangement. In HSE06's charge +2 the atoms that have moved or rebonded reach nearly or right across the cell, so that form may need its own periodic images. ", "HSE06": 4.11, "HISS": 4.16, "r²SCAN": 4.75}, {"member": "3.3 Å into the amorphous Al₂SiO₅ from interface 1, the Ga face, (0001), of GaN under Al₂SiO₅ (at O267, which was bonded to two Al and one Si)", "note": "In HSE06 these atoms have left their sites in the clean stack, by up to 1.7 Å: in charge +2, Si255. The energies and levels of such a charge include that rearrangement. A cell of twice the area moves HSE06's energy of charge +2 by +0.19 eV, so the values aren't converged to better than that.", "HSE06": 4.48, "HISS": 4.53, "r²SCAN": 5.18}, {"member": "4.0 Å into the amorphous Al₂SiO₅ from interface 1, the Ga face, (0001), of GaN under Al₂SiO₅ (at O240, which was bonded to two Al and one Si)", "note": "In r²SCAN charge +2 lies 0.71 eV lower, by its relaxation alone, once the defect has moved to a site nearby, which isn't counted here. In r²SCAN charge +1 lies 0.65 eV lower, by its relaxation alone, once the defect has moved to a site nearby, which isn't counted here. In r²SCAN charge 0 lies 1.39 eV lower, by its relaxation alone, once the defect has moved to a site nearby, which isn't counted here. In HSE06 these atoms have left their sites in the clean stack, by up to 1.7 Å: in charge +2 and +1, Al189. The energies and levels of such a charge include that rearrangement. In charge +2 the atoms ended in different forms in HSE06 and r²SCAN, so part of their difference is one of structure.", "HSE06": 3.87, "HISS": 3.87, "r²SCAN": 4.59}, {"member": "5.0 Å into the amorphous Al₂SiO₅ from interface 1, the Ga face, (0001), of GaN under Al₂SiO₅ (at O248, which was bonded to two Al and one Si)", "note": "In HSE06's charge +2 the atoms that have moved or rebonded reach nearly or right across the cell, so that form may need its own periodic images. ", "HSE06": 3.69, "HISS": 3.72, "r²SCAN": 4.34}], "agreement": {"margin": 0.05, "all methods": {"on_each_member's_sign": {"agree": 6, "disagree": 0}, "on_each_pair's_order": {"agree": 15, "disagree": 0}}, "HISS against HSE06": {"on_each_member's_sign": {"agree": 6, "disagree": 0}, "on_each_pair's_order": {"agree": 15, "disagree": 0}, "mean_difference": 0.00167, "mean_absolute_difference_as_percent_of_the_mean_size": 1.1, "mean_absolute_difference_in_changes_between_members_as_percent_of_their_mean_size": 7.5}, "r²SCAN against HSE06": {"on_each_member's_sign": {"agree": 6, "disagree": 0}, "on_each_pair's_order": {"agree": 15, "disagree": 0}, "mean_difference": 0.683, "mean_absolute_difference_as_percent_of_the_mean_size": 18.7, "mean_absolute_difference_in_changes_between_members_as_percent_of_their_mean_size": 4.3}}}, {"quantity": "the formation energy of charge 0, in eV, with atoms exchanged with their elements", "methods_and_checks": ["Plane-wave PAW DFT, with waves that fade out about a cutoff of 510 eV and end at 561, the one k-point (¼, ¼, ¼) and 0.01 eV of Gaussian smearing. The meta-GGA r²SCAN and the screened hybrid HSE06 each relaxed all the atoms, at a fixed lattice. Each cell is a periodic stack of 200 to 350 atoms or so, and a charge's images are corrected for in a model of layered dielectrics. Each charge has the lowest form that a search found near that site with the charge kept at the defect. Where a level lies outside the stack's gap, one of its charges is only metastable, and may lie several eV over a form that gives its carrier to the bands. A layer's band edges are calculated apart, in the same functional on a k-mesh, and lined up by the potential at its inner atoms. They are the bulk material's, and lack a thin layer's confinement, though a monolayer's are those of the lone sheet. A crystal's have r²SCAN's shift from spin–orbit coupling, which nothing else has, and a glass's lie in the tails of its bands. Against 10 measured levels of dangling bonds at Si and SiC under SiO₂, HSE06 was 0.58 eV off on average (28% of the gap). That failed our check, as it did no better between like cases than predicting no change. On Si its +1/0 levels were on average 0.31 eV too low (28%), and its 0/−1 levels 0.13 eV too high (12%). On SiC those of a C adatom over a second-layer C, which may not be the measured centre, were 2.01 eV too high (62%). On the hollow site, which was tried afterwards, its +1/0 level was 0.43 eV too low (13%), and its 0/−1 level 0.92 eV too high (28%). Against 46 measured levels of main-group defects in bulk crystals, placed in the middle of such stacks' channels, HSE06 gave a value for 43, and was 0.13 eV off on average (7% of the gap). That missed our marks, but beat predicting no change between like cases. Against 24 measured levels of transition metals placed likewise, HSE06 was 0.18 eV off on average (13% of the gap). That passed our check. Against 9 measured levels in insulators, which are less surely assigned, HSE06 gave a value for 7, and was 0.54 eV off on average (8% of the insulator's calculated gap), mostly too low. That missed our marks, but beat predicting no change between like cases. Against 36 measured valence offsets at insulators, HSE06 was 0.73 eV off on average (36% of their size), mostly too low. That missed our marks, but beat predicting no change between like cases. HSE06's isotropic hyperfine couplings were a median of 22% from 9 measured ones. That missed our marks, but beat predicting no change between like cases. No vacancy was annealed. An ionic glass can close up around an ionised one, so charge +2 may reach lower forms, which would raise its levels. In two bulk cells of amorphous IGZO, anneals gained 0.5 to 0.9 eV, though much of that may have been the glass's own ageing."], "members": [{"member": "0.8 Å into the amorphous Al₂SiO₅ from interface 1, the Ga face, (0001), of GaN under Al₂SiO₅ (at O160, which was bonded to two Al and one Ga)", "HSE06": 5.13, "HISS": 5.64, "r²SCAN": 5.28}, {"member": "2.6 Å into the amorphous Al₂SiO₅ from interface 1, the Ga face, (0001), of GaN under Al₂SiO₅ (at O228, which was bonded to two Si)", "note": "In r²SCAN charge 0 lies 0.37 eV lower, by its relaxation alone, once the defect has moved to a site nearby, which isn't counted here. In HSE06's charge +2 the stack has rebonded well beyond the defect, and an atom over 5 Å away has moved by over 1 Å. Its energy and levels include that rearrangement. A cell of twice the area moves HSE06's energy of charge +2 by -0.18 eV and +1 by -0.16 eV, so the values aren't converged to better than that.", "HSE06": 5.49, "HISS": 6.0, "r²SCAN": 5.65}, {"member": "3.0 Å into the amorphous Al₂SiO₅ from interface 1, the Ga face, (0001), of GaN under Al₂SiO₅ (at O201, which was bonded to one Al and one Si)", "note": "In HSE06 these atoms have left their sites in the clean stack, by up to 1.8 Å: in charge +2, Al189 and Si255. The energies and levels of such a charge include that rearrangement. In HSE06's charge +2 the atoms that have moved or rebonded reach nearly or right across the cell, so that form may need its own periodic images. ", "HSE06": 5.58, "HISS": 6.02, "r²SCAN": 5.79}, {"member": "3.3 Å into the amorphous Al₂SiO₅ from interface 1, the Ga face, (0001), of GaN under Al₂SiO₅ (at O267, which was bonded to two Al and one Si)", "note": "In HSE06 these atoms have left their sites in the clean stack, by up to 1.7 Å: in charge +2, Si255. The energies and levels of such a charge include that rearrangement. A cell of twice the area moves HSE06's energy of charge +2 by +0.19 eV, so the values aren't converged to better than that.", "HSE06": 6.2, "HISS": 6.68, "r²SCAN": 6.45}, {"member": "4.0 Å into the amorphous Al₂SiO₅ from interface 1, the Ga face, (0001), of GaN under Al₂SiO₅ (at O240, which was bonded to two Al and one Si)", "note": "In r²SCAN charge +2 lies 0.71 eV lower, by its relaxation alone, once the defect has moved to a site nearby, which isn't counted here. In r²SCAN charge +1 lies 0.65 eV lower, by its relaxation alone, once the defect has moved to a site nearby, which isn't counted here. In r²SCAN charge 0 lies 1.39 eV lower, by its relaxation alone, once the defect has moved to a site nearby, which isn't counted here. In HSE06 these atoms have left their sites in the clean stack, by up to 1.7 Å: in charge +2 and +1, Al189. The energies and levels of such a charge include that rearrangement. In charge +2 the atoms ended in different forms in HSE06 and r²SCAN, so part of their difference is one of structure.", "HSE06": 6.0, "HISS": 6.44, "r²SCAN": 6.18}, {"member": "5.0 Å into the amorphous Al₂SiO₅ from interface 1, the Ga face, (0001), of GaN under Al₂SiO₅ (at O248, which was bonded to two Al and one Si)", "note": "In HSE06's charge +2 the atoms that have moved or rebonded reach nearly or right across the cell, so that form may need its own periodic images. ", "HSE06": 5.67, "HISS": 6.17, "r²SCAN": 5.91}], "agreement": {"margin": 0.05, "all methods": {"on_each_member's_sign": {"agree": 6, "disagree": 0}, "on_each_pair's_order": {"agree": 14, "disagree": 0, "too_close_to_tell": 1}}, "HISS against HSE06": {"on_each_member's_sign": {"agree": 6, "disagree": 0}, "on_each_pair's_order": {"agree": 14, "disagree": 0, "too_close_to_tell": 1}, "mean_difference": 0.48, "mean_absolute_difference_as_percent_of_the_mean_size": 8.5, "mean_absolute_difference_in_changes_between_members_as_percent_of_their_mean_size": 8.3}, "r²SCAN against HSE06": {"on_each_member's_sign": {"agree": 6, "disagree": 0}, "on_each_pair's_order": {"agree": 15, "disagree": 0}, "mean_difference": 0.198, "mean_absolute_difference_as_percent_of_the_mean_size": 3.5, "mean_absolute_difference_in_changes_between_members_as_percent_of_their_mean_size": 11.0}}}, {"quantity": "the level +2/0, in eV over the valence edge of GaN", "methods_and_checks": ["Plane-wave PAW DFT, with waves that fade out about a cutoff of 510 eV and end at 561, the one k-point (¼, ¼, ¼) and 0.01 eV of Gaussian smearing. The meta-GGA r²SCAN and the screened hybrid HSE06 each relaxed all the atoms, at a fixed lattice. Each cell is a periodic stack of 200 to 350 atoms or so, and a charge's images are corrected for in a model of layered dielectrics. Each charge has the lowest form that a search found near that site with the charge kept at the defect. Where a level lies outside the stack's gap, one of its charges is only metastable, and may lie several eV over a form that gives its carrier to the bands. A layer's band edges are calculated apart, in the same functional on a k-mesh, and lined up by the potential at its inner atoms. They are the bulk material's, and lack a thin layer's confinement, though a monolayer's are those of the lone sheet. A crystal's have r²SCAN's shift from spin–orbit coupling, which nothing else has, and a glass's lie in the tails of its bands. Against 10 measured levels of dangling bonds at Si and SiC under SiO₂, HSE06 was 0.58 eV off on average (28% of the gap). That failed our check, as it did no better between like cases than predicting no change. On Si its +1/0 levels were on average 0.31 eV too low (28%), and its 0/−1 levels 0.13 eV too high (12%). On SiC those of a C adatom over a second-layer C, which may not be the measured centre, were 2.01 eV too high (62%). On the hollow site, which was tried afterwards, its +1/0 level was 0.43 eV too low (13%), and its 0/−1 level 0.92 eV too high (28%). Against 46 measured levels of main-group defects in bulk crystals, placed in the middle of such stacks' channels, HSE06 gave a value for 43, and was 0.13 eV off on average (7% of the gap). That missed our marks, but beat predicting no change between like cases. Against 24 measured levels of transition metals placed likewise, HSE06 was 0.18 eV off on average (13% of the gap). That passed our check. Against 9 measured levels in insulators, which are less surely assigned, HSE06 gave a value for 7, and was 0.54 eV off on average (8% of the insulator's calculated gap), mostly too low. That missed our marks, but beat predicting no change between like cases. Against 36 measured valence offsets at insulators, HSE06 was 0.73 eV off on average (36% of their size), mostly too low. That missed our marks, but beat predicting no change between like cases. HSE06's isotropic hyperfine couplings were a median of 22% from 9 measured ones. That missed our marks, but beat predicting no change between like cases. No vacancy was annealed. An ionic glass can close up around an ionised one, so charge +2 may reach lower forms, which would raise its levels. In two bulk cells of amorphous IGZO, anneals gained 0.5 to 0.9 eV, though much of that may have been the glass's own ageing."], "members": [{"member": "2.6 Å into the amorphous Al₂SiO₅ from interface 1, the Ga face, (0001), of GaN under Al₂SiO₅ (at O228, which was bonded to two Si)", "note": "In r²SCAN charge 0 lies 0.37 eV lower, by its relaxation alone, once the defect has moved to a site nearby, which isn't counted here. In HSE06's charge +2 the stack has rebonded well beyond the defect, and an atom over 5 Å away has moved by over 1 Å. Its energy and levels include that rearrangement. A cell of twice the area moves HSE06's energy of charge +2 by -0.18 eV and +1 by -0.16 eV, so the values aren't converged to better than that.", "HSE06": 2.38, "HISS": 2.82, "TASK": 1.86, "r²SCAN": 1.79}, {"member": "3.0 Å into the amorphous Al₂SiO₅ from interface 1, the Ga face, (0001), of GaN under Al₂SiO₅ (at O201, which was bonded to one Al and one Si)", "note": "In HSE06 these atoms have left their sites in the clean stack, by up to 1.8 Å: in charge +2, Al189 and Si255. The energies and levels of such a charge include that rearrangement. In HSE06's charge +2 the atoms that have moved or rebonded reach nearly or right across the cell, so that form may need its own periodic images. ", "HSE06": 2.27, "HISS": 2.63, "TASK": 1.86, "r²SCAN": 1.71}, {"member": "3.3 Å into the amorphous Al₂SiO₅ from interface 1, the Ga face, (0001), of GaN under Al₂SiO₅ (at O267, which was bonded to two Al and one Si)", "note": "In HSE06 these atoms have left their sites in the clean stack, by up to 1.7 Å: in charge +2, Si255. The energies and levels of such a charge include that rearrangement. A cell of twice the area moves HSE06's energy of charge +2 by +0.19 eV, so the values aren't converged to better than that.", "HSE06": 3.08, "HISS": 3.56, "TASK": 2.85, "r²SCAN": 2.53}, {"member": "4.0 Å into the amorphous Al₂SiO₅ from interface 1, the Ga face, (0001), of GaN under Al₂SiO₅ (at O240, which was bonded to two Al and one Si)", "note": "In r²SCAN charge +2 lies 0.71 eV lower, by its relaxation alone, once the defect has moved to a site nearby, which isn't counted here. In r²SCAN charge +1 lies 0.65 eV lower, by its relaxation alone, once the defect has moved to a site nearby, which isn't counted here. In r²SCAN charge 0 lies 1.39 eV lower, by its relaxation alone, once the defect has moved to a site nearby, which isn't counted here. In HSE06 these atoms have left their sites in the clean stack, by up to 1.7 Å: in charge +2 and +1, Al189. The energies and levels of such a charge include that rearrangement. In charge +2 the atoms ended in different forms in HSE06 and r²SCAN, so part of their difference is one of structure.", "HSE06": 2.77, "HISS": 3.26, "TASK": 2.34, "r²SCAN": 2.16}, {"member": "5.0 Å into the amorphous Al₂SiO₅ from interface 1, the Ga face, (0001), of GaN under Al₂SiO₅ (at O248, which was bonded to two Al and one Si)", "note": "In HSE06's charge +2 the atoms that have moved or rebonded reach nearly or right across the cell, so that form may need its own periodic images. ", "HSE06": 2.67, "HISS": 3.18, "TASK": 2.32, "r²SCAN": 2.13}], "agreement": {"margin": 0.05, "HISS against HSE06": {"on_each_member's_sign": {"agree": 5, "disagree": 0}, "on_each_pair's_order": {"agree": 10, "disagree": 0}, "mean_difference": 0.456, "mean_absolute_difference_as_percent_of_the_mean_size": 17.3, "mean_absolute_difference_in_changes_between_members_as_percent_of_their_mean_size": 17.4}, "TASK against HSE06": {"on_each_member's_sign": {"agree": 5, "disagree": 0}, "on_each_pair's_order": {"agree": 8, "disagree": 0, "too_close_to_tell": 2}, "mean_difference": -0.388, "mean_absolute_difference_as_percent_of_the_mean_size": 14.7, "mean_absolute_difference_in_changes_between_members_as_percent_of_their_mean_size": 32.8}, "r²SCAN against HSE06": {"on_each_member's_sign": {"agree": 5, "disagree": 0}, "on_each_pair's_order": {"agree": 9, "disagree": 0, "too_close_to_tell": 1}, "mean_difference": -0.57, "mean_absolute_difference_as_percent_of_the_mean_size": 21.6, "mean_absolute_difference_in_changes_between_members_as_percent_of_their_mean_size": 9.0}}}]}